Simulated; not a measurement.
{"formula": "Na4ZrMo4O16", "space_group": "I4_1/a", "property": "relaxed structure and formation energy", "method": {"name": "r²SCAN", "program": "dft", "known_error": "On oxides and halides in our tests, it missed measured formation enthalpies by 0.07 eV per atom and volumes by 1% on average. Its competing phases and elements may have used any of our builds. Put on one zero, their energies agreed within 0.13 meV per atom in nine of ten, but about one magnetic run in fifty ended in another state."}, "notes": ["A learned potential took the relaxation's first steps, and DFT finished it. No distortion of lower symmetry was looked for, except any that an order of spins or orbitals brings, so the crystal may be unstable against one.", "The hull is built from a list of measured and predicted phases of these elements, in the same method. Most of those were relaxed by a learned potential and then loosely by DFT, which in a few left the potential's cell as it was.", "In our tests the cohesive energies of 22 transition metals missed by 0.4 eV per atom on average, and a compound carries its elements' errors in proportion.", "A label such as O1 counts that element's sites, in the structure's order.", "The formation energy is relative to bcc Na, ω-Zr (lower in r²SCAN than its usual form), bcc Mo and O₂ molecules.", "Our list of phases has no other structure of this formula, so none was compared.", "In a wide-gap oxide of Ti, V, Nb, Ta, Mo or W, the gap in r²SCAN is typically 0 to 15% below the measured edge of absorption, by our tests."], "structure": {"origin_choice": 2, "cell": {"a": 11.076, "c": 11.565}, "sites": [["Na", "16f", 0.1132, 0.0256, 0.347], ["Zr", "4a", 0, 0.25, 0.125], ["Mo", "16f", 0.0861, 0.0698, 0.876], ["O", "16f", 0.0442, 0.3997, 0.799], ["O", "16f", 0.0575, 0.3617, 0.2743], ["O", "16f", 0.0793, 0.4198, 0.0576], ["O", "16f", 0.1751, 0.4569, 0.4699]], "relaxed_in": "r²SCAN", "before_relaxation": {"source": "a measured one from the Crystallography Open Database", "space_group": "I4_1/a", "origin_choice": 2, "cell": {"a": 11.03, "c": 11.68}, "sites": [["Na", "16f", 0.117, 0.023, 0.341], ["Zr", "4a", 0, 0.25, 0.125], ["Mo", "16f", 0.0856, 0.0706, 0.878], ["O", "16f", 0.046, 0.393, 0.8], ["O", "16f", 0.059, 0.363, 0.273], ["O", "16f", 0.081, 0.418, 0.057], ["O", "16f", 0.168, 0.457, 0.466]]}}, "values": {"formation_energy_eV_per_atom": -2.399, "energy_above_hull_meV_per_atom": 0, "cohesive_energy_eV_per_atom": 5.52, "band_gap_eV": 4.04, "gap_is_direct": true, "least_direct_gap_eV": 4.04, "density_g_per_cm3": 3.85, "volume_Å3_per_atom": 14.19, "magnetic_order": "none", "dimensions_of_bonding": 3, "is_polar": false, "nearest_neighbours_Å": {"Mo–O": 1.73, "Zr–O": 2.22, "Na–O": 2.32}, "neighbours": {"Na": "6 O at 2.32 to 2.48 Å", "Zr": "8 O at 2.22 Å [ZrO₈ triangular dodecahedron]", "Mo": "4 O at 1.73 to 1.83 Å [MoO₄ tetrahedron, angles 105 to 115°]", "O1 and O4": "1 Mo at 1.73 to 1.74 Å and 2 Na at 2.32 to 2.41 Å", "O2 and O3": "1 Mo at 1.80 to 1.83 Å, 1 Zr at 2.22 Å and 1 Na at 2.42 to 2.48 Å"}, "shortest_distances_of_other_pairs_Å": {"Na–Mo": 3.51, "Na–Na": 3.62, "Zr–Mo": 3.63, "Mo–Mo": 3.77, "Na–Zr": 3.79}, "lowest_mixture_of_other_formulas": [{"formula": "Na2Mo2O7", "space_group": "Cmce", "share_of_atoms": 0.88, "formation_energy_eV_per_atom": -2.205, "structure_is_from": "the Materials Project"}, {"formula": "ZrO2", "space_group": "P2_1/c", "share_of_atoms": 0.12, "formation_energy_eV_per_atom": -3.742, "structure_is_from": "the Materials Project"}], "energy_above_that_mixture_meV_per_atom": -9}, "measured": ["Measured at an unlisted temperature: a = 11.030 Å and c = 11.680 Å (Kristallografiya 24, 751, 1979; COD 1530180). The relaxed volume is 0.2% smaller. In the measured cell, the relaxed fractional coordinates put every atom within 0.10 Å of its measured place.", "Measured: volume 14.21 Å³/atom (diffraction)."], "notes_on_the_results": {"notes": ["Through its 6 O, Na shares edges with 2 Na and 1 Zr, and corners with 6 Mo. Through its 8 O, Zr shares edges with 4 Na, and corners with 8 Mo. Through its 4 O, Mo shares corners with 6 Na and 2 Zr.", "The relaxed crystal is itself among the listed phases, one from the Materials Project, and the Materials Project or the COD lists a sample in its space group.", "No moments survive from a start with parallel spins.", "The band gap is direct, at Γ."]}, "run_times": {"relaxation_and_ground_state": ["The learned potential PET-MAD, first guess at the structure, which DFT may not use (50 atoms): 13 s on 4 vCPUs (AMD EPYC).", "r²SCAN single point, 2 runs (50 atoms): 10 s (16 k-points, spin-polarised) and 18 s (4×4×4 k-mesh) on 16 vCPUs (AMD EPYC).", "r²SCAN relaxation (50 atoms, 16 k-points, 5 steps): 14 s on 16 vCPUs (AMD EPYC).", "r²SCAN single point with band energies, 2 runs (50 atoms, 16 k-points): 9 s (bands at 3 k-points) and 18 s (bands at 33 k-points) on 16 vCPUs (AMD EPYC).", "Together these used 19 vCPU-minutes."]}}